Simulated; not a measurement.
{"formula": "Sc5Bi3S", "space_group": "P6_3/mcm", "property": "surface energy and work function", "of": {"face": "(0 0 0 1)", "terminations": ["Sc3Bi3, with Sc2S at 1.57 Å beneath it as cut", "Sc2S, with Sc3Bi3 at 1.57 Å beneath it as cut"]}, "method": {"name": "r²SCAN on a slab", "program": "dft", "known_error": "In our r²SCAN tests on four faces of Fe and Ni, work functions were 0.25 to 1.0 eV too low, and Fe's mean surface energy matched measurement; other magnets' are untested."}, "notes": ["The slab was started in the crystal's magnetic order, and no other was tried at the face.", "The surface stress is rough: in our test on one face of a metal, it went from 0.8 to 1.9 N/m with the mesh and the thickness.", "The moments are sizes, for each element's outermost atoms, however deep those lie. Each is within a sphere whose radius is about 0.4 of its atom's shortest bond, so a change in that bond at the face changes the value by that alone.", "The cut breaks 18.6 Sc–Bi (3.08 to 3.40 Å), 12.4 Sc–Sc (3.14 to 3.68 Å) and 4.6 Sc–S (2.63 Å) bonds per nm², for the two new faces together.", "The slab's two sides differ, so its energy and stress are their means, and any pair of numbers is in the order of the terminations.", "The slab is bare and stoichiometric. A learned potential (PET-OMat) chose its cut and starting positions, from which r²SCAN relaxed it, with its middle held. A reconstruction may have been missed, and no other thickness was tried.", "The values leave out spin–orbit coupling."], "caution": "The crystal's structure or ground state is in some doubt; see the notes after the results.", "structure": {"cell": {"a": 8.64, "c": 6.271}, "sites": [["Sc", "4d", "1/3", "2/3", 0], ["Sc", "6g", 0.2447, 0, 0.25], ["Bi", "6g", 0.6021, 0, 0.25], ["S", "2b", 0, 0, 0]], "relaxed_in": "r²SCAN", "starting_structure": "a guess, made by putting other elements into another crystal's structure, and relaxing or resizing it with learned potentials", "slab": {"atoms": 36, "thickness_A": 12.5, "surface_cell": {"a": 8.64, "b": 8.64, "gamma": 120.0}}}, "values": {"mean_surface_energy_J_per_m2": 0.89, "work_function_eV": [3.64, 2.89], "mean_tensile_surface_stress_averaged_over_directions_N_per_m": 0.7, "outer_atoms_move_out_from_slab_middle_A": [{"Sc": -0.33, "Bi": 0.09}, {"Sc": -0.12, "S": 0.04}], "moment_within_spheres_of_topmost_atoms_μB": [{"Sc": 0.04}, {"Sc": 0.74}], "their_moment_within_spheres_in_the_crystal_μB": [{"Sc": 0.07}, {"Sc": 0.32}]}, "ground_state": {"method": "r²SCAN", "program": "dft", "energy_above_hull_meV_per_atom": 18, "magnetic_order": "ferromagnetic", "kind_of_order_is_decided_in_this_method": false}, "notes_on_the_results": {"notes": ["Another cut of this face gives 0.82 J/m².", "Another cut of this face gives 0.83 J/m², as the mean of its two sides.", "The remaining notes are on the crystal's structure and ground state.", "The magnetic order is undecided, since the lowest states are too close to rank with confidence. DFT often gives a metal weak moments that the real one lacks, so this one's may not be real."]}, "run_times": {"this_property": ["The learned potential PET-OMat, first guess at the structure, which DFT may not use (18 atoms): 9 s on 4 vCPUs (AMD EPYC).", "The learned potential PET-OMat, screening and relaxations of candidate slabs, 3 runs (at most 96 atoms): from 48 s (1 face) to 85 s (12 faces) on 16 vCPUs, summing to 3.4 min.", "r²SCAN relaxation in a fixed cell, 5 runs (spin-polarised, cell with vacuum): from 91 s (36 atoms, 30 k-points, 4 steps) to 8.5 min (90 atoms, 12 k-points, 6 steps) on 16 vCPUs (AMD EPYC), summing to 20 min.", "r²SCAN single point, 9 runs (spin-polarised): from 48 s (18 atoms, 539 k-points) to 9.2 min (90 atoms, 24 k-points, cell with vacuum) on 16 vCPUs (AMD EPYC), summing to 37 min.", "Together these used 16 vCPU-hours.", "These runs were for 5 cuts of its faces together."]}}